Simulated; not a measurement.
{"formula": "SrAu2GeS4", "space_group": "I222", "property": "piezoelectric response", "method": {"name": "r²SCAN+rVV10, from the Berry phases and stresses of strained cells, the Born charges and the vibrations at Γ, at 0 K, with the response to a field in r²SCAN", "program": "dft", "known_error": "In our tests of r²SCAN on three crystals like wurtzite, d₃₃ was 2 to 20% from the measured one, and a soft crystal's coefficients, or those whose electrons' and atoms' parts largely cancel, can be much further off."}, "notes": ["The coefficients are the independent ones of one domain, in Voigt's notation, with x along a and y in the plane of a and b. e is for a held strain, and d for a free crystal. Both change sign in the inverted crystal.", "The values leave out spin–orbit coupling."], "caution": "Some of these results are doubtful; see the notes after them.", "values": {"largest_longitudinal_e_C_per_m2": 0.55, "largest_longitudinal_d_pC_per_N": null, "largest_shear_d_pC_per_N": null, "size_of_hydrostatic_d_pC_per_N": 0.0, "largest_longitudinal_g_mV_m_per_N": 240, "largest_thickness_coupling_k2_percent": 5.0, "largest_shear_thickness_coupling_k2_percent": 28.9, "largest_clamped_film_e31f_C_per_m2": 1.11, "largest_harvesting_figure_GPa": 7.4, "e_C_per_m2": {"e14": 0.33, "e25": 0.15, "e36": 0.95}, "d_pC_per_N": null, "elastic_constants_GPa": {"C11": 91.0, "C12": 19.5, "C13": 33.9, "C22": 58.2, "C23": 24.9, "C33": 36.9, "C44": 4.4, "C55": 13.8, "C66": 8.9}}, "structure": {"cell": {"a": 6.351, "b": 7.498, "c": 7.934}, "sites": [["Sr", "2a", 0, 0, 0], ["Au", "4h", 0.5, 0.3054, 0], ["Ge", "2d", 0, 0.5, 0], ["S", "8k", 0.1982, 0.3243, 0.1648]], "relaxed_in": "r²SCAN+rVV10", "starting_structure": "a calculated one from the Alexandria database"}, "ground_state": {"method": "r²SCAN+rVV10", "program": "dft", "energy_above_hull_meV_per_atom": 25, "magnetic_order": "none"}, "notes_on_the_results": {"notes": ["Strain coefficients, for a free crystal, as calculated but too unsure to count: d₁₄ = 74.4, d₂₅ = 10.7 and d₃₆ = 106 pC/N.", "The longitudinal e is largest in size along (x, y, z) = (0.58, 0.58, 0.58), at +0.55 C/m². Of that, +0.21 comes from the electrons with the atoms held, and +0.34 from the atoms' shifts, to which the vibration at 32 cm⁻¹ (73% Sr and 17% Au, by kinetic energy) gives +0.27.", "A plate's most nearly longitudinal thickness vibration has a coupling k² of up to 5.0%, with the plate's normal along (x, y, z) = (0.47, 0.66, 0.58). Along it, the static permittivity with the cell held is 13.8, and the stiffness against stretching is 46 GPa. A shear thickness vibration's k² is up to 28.9%, with the normal along (x, y, z) = (0.68, 0.00, 0.73). Its motion is along (x, y, z) = (0.00, 1.00, 0.00), with an e of 0.64 C/m² in size and a stiffness at zero field of 6.5 GPa. The static permittivity along that normal is 17.3.", "In a film that its substrate holds in the plane, the transverse coefficient e₃₁,f, which is the charge on its faces for a stretch in the plane, is up to 1.11 C/m² in size, with the film's normal along (x, y, z) = (0.41, 0.41, 0.82). With that normal, e₃₁,f is −1.11 C/m² for a stretch along (x, y, z) = (−0.65, 0.76, −0.05), against +0.04 for one across that. Of the −1.11, −0.29 comes from the electrons with the atoms held, and −0.82 from the atoms' shifts, to which the vibration at 32 cm⁻¹ (73% Sr and 17% Au, by kinetic energy) gives −0.75. The harvesting figure e₃₁,f²/ε is up to 7.4 GPa, with the normal along (x, y, z) = (0.47, 0.54, 0.70), where e₃₁,f is 1.06 C/m² in size and the film's relative permittivity is 17.3.", "The strain coefficients d are too unsure to count one by one, since together they would change by more than a quarter with C₁₁, C₂₂, … C₆₆ each 1 GPa stiffer and the vibrations stiffer by their likely error. Most of that change comes from the vibrations, the lowest of which is at 32 cm⁻¹. So stiffened, the largest longitudinal d would be 27.5 pC/N and the largest shear coefficient would be 76.7 pC/N. A plate's largest voltage coefficient g is less sensitive, and is 240 mV m/N in size, with the field along (x, y, z) = (0.57, 0.69, 0.45). The crystal isn't polar, so an equal pressure on all sides gives no polarisation.", "Those oversensitive figures came out as follows: the largest longitudinal d 36.9 pC/N and the largest shear coefficient 106.4 pC/N.", "The remaining notes are on the crystal's structure and ground state.", "At its size, the gap in r²SCAN+rVV10 is typically 20 to 40% too narrow, by our tests, and can be under half the real one."]}, "run_times": {"this_property": ["r²SCAN+rVV10 finite-difference Γ-point phonons with their ground state (8 atoms, 5×5×5 k-mesh): 59 s on 16 vCPUs (AMD EPYC).", "r²SCAN DFPT permittivity and Born charges with their ground state (8 atoms, 5×5×5 k-mesh, further k-points of its own for the field's response): 23 s on 16 vCPUs (AMD EPYC).", "r²SCAN+rVV10 single point with Berry-phase polarisation, 7 runs (8 atoms, 6×6×6 k-mesh): 19 to 28 s each on 4 vCPUs (AMD EPYC), summing to 2.9 min.", "Together these used 33 vCPU-minutes."]}}